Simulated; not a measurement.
{"formula": "Te", "space_group": "P3_121", "property": "the gap and the moments in HISS, a hybrid with two range separations", "method": {"name": "a middle-range hybrid, starting from the crystal as relaxed in r²SCAN+rVV10", "program": "dft", "run_in": "HISS", "in_general": "HISS has exact exchange only at middle range (Lucero et al., 2012). Spin–orbit coupling and zero-point motion are left out. Allowing for those, in our tests it usually beat HSE06 in main-group semiconductors above 1.5 eV (tetrahedral ones mostly within 0.3), copper and silver halides, and wide-gap ionic crystals, though there it stays too narrow. Narrower gaps were too wide, and transition-metal oxides' by up to 3 eV. The DFT code gives the levels and the moments, and our own scripts find the band edges among them.", "caveats": ["Spin–orbit coupling, which is left out, may narrow this gap. In our tests on 257 tellurides, pooled over methods from PBE and r²SCAN to hybrids and G₀W₀, it took 0.2 eV off the gap in the median, and up to 0.6.", "The authors of HISS fitted its three parameters partly to the band gaps of a small set of solids, and this crystal may have been among them."]}, "notes": ["The DFT code calculated the crystal as relaxed in r²SCAN+rVV10, with no atom moved, in HISS, which has exact exchange only at middle range, on PBE: at most 36%, where two electrons are 0.8 Å apart, and none where they meet or are far apart."], "structure": {"cell": {"a": 4.466, "c": 5.949}, "sites": [["Te", "3a", 0.2649, 0, "1/3"]], "relaxed_in": "r²SCAN+rVV10", "starting_structure": "a measured one from the Crystallography Open Database"}, "values": {"band_gap_by_HISS_in_eV": 0.83, "excess_of_the_least_direct_gap_over_the_band_gap_by_HISS_in_eV": 0.03}, "notes_on_the_results": {"notes": ["Band gap (HISS): 0.83 eV, indirect, from a point near k = (0.33, 0.33, 0.47) to H. At their nearest, the two edges' k-points lie 0.03 Å⁻¹ apart. The least direct gap is 0.86 eV, at H. Spin–orbit coupling, which is left out, may narrow this gap. In our tests on 257 tellurides, pooled over methods from PBE and r²SCAN to hybrids and G₀W₀, it took 0.2 eV off the gap in the median, and up to 0.6. r²SCAN+rVV10's own gap is 0.31 eV, and its least direct gap is 0.33 eV. Here k is in the reciprocal axes of the conventional cell."]}, "run_times": {"this_calculation": ["HISS single point with band energies (3 atoms, 144 k-points, bands at 3 k-points): 65 s on 16 vCPUs (Intel Xeon)."]}}